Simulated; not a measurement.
{"formula": "Ca3MgCu3", "space_group": "Cmcm", "property": "Bader charges", "method": {"name": "r²SCAN, with Bader's analysis of the density", "program": "our DFT code", "known_error": "In our tests on over 100 crystals, our DFT code's and VASP's mean charges of an element differed by 0.01 e in the median, and by about 0.3 e at most, in perchlorates, where our DFT code's match a calculation with all the electrons."}, "notes": ["Sites are numbered by element in the order of the structure's list, and are given only where an element's atoms differ by 0.05 e or more.", "A Bader charge is not an oxidation state: in a salt it's usually smaller, and in an alloy it also counts how the atoms share the space.", "Our own script averages the atoms' charges, and gives any maximum of the density on a bond between two like atoms of a non-metal or metalloid to those atoms.", "Electrons between the atoms, as in an electride, count as an atom's unless the density has a maximum there."], "values": {"mean_charges_e": {"Ca": 1.29, "Mg": 0.89, "Cu": -1.59}, "charges_of_unlike_sites_e": {"Cu1": -1.32, "Cu2": -1.73}, "mean_basin_volumes_Å3": {"Ca": 16.1, "Mg": 15.0, "Cu": 32.9}}, "structure": {"cell": {"a": 4.284, "b": 10.739, "c": 14.099}, "sites": [["Ca", "4c", 0, 0.0084, 0.25], ["Ca", "8f", 0, 0.2926, 0.1061], ["Mg", "4a", 0, 0, 0], ["Cu", "4c", 0, 0.7026, 0.25], ["Cu", "8f", 0, 0.4134, 0.5998]], "relaxed_in": "r²SCAN", "starting_structure": "a calculated one from the Alexandria database"}, "ground_state": {"method": "r²SCAN", "program": "our DFT code", "energy_above_hull_meV_per_atom": 18, "magnetic_order": "none"}, "run_times": {"this_property": ["Our DFT code, r²SCAN single point with Bader charges (14 atoms, 288 k-points): 18 s on 16 vCPUs (AMD EPYC)."]}}